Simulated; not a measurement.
{"formula": "CoRhIr2", "space_group": "I4/mmm", "property": "magnetic ground state among collinear orders", "method": {"name": "r²SCAN", "program": "dft", "known_error": "On metals of V to Ni other than oxides and halides in our tests, it told rightly whether a magnet has a net moment or is an antiferromagnet in 82 of 96, made strong magnets' net moments 14% too large on average, and gave moments to 13 of 22 that have no magnetic order. Its competing phases and elements may have used any of our builds. Put on one zero, their energies agreed within 0.13 meV per atom in nine of ten, but about one magnetic run in fifty ended in another state."}, "notes": ["The moments are spins alone, and a site's is that within a sphere whose radius is about 0.4 of its atom's shortest bond.", "The values with spin–orbit coupling rest on a further run, with no atom moved and the spins started along c. All the others leave it out.", "Moments that are too large can reverse the polarisation's sign, as they do in iron.", "r²SCAN puts the magnetic metals Cr, Fe and Co too low in energy beside many of their compounds, so one that has been made can seem unstable, most of all where that element is among its competing phases.", "In our tests r²SCAN made most magnetic metals' net moments too large, a few by over half. A weak moment can be several times too large, and even a large one may not be real."], "caution": "Some of these results are doubtful; see the notes after them.", "structure": {"cell": {"a": 3.798, "c": 7.452}, "sites": [["Co", "2a", 0, 0, 0], ["Rh", "2b", 0, 0, 0.5], ["Ir", "4d", 0, 0.5, 0.25]], "relaxed_in": "r²SCAN", "starting_structure": "a calculated one from the Alexandria database"}, "values": {"magnetic_order": "ferromagnetic", "kind_of_order_is_decided_in_this_method": true, "net_moment_μB_per_formula_unit": 2.66, "magnetisation_T": 0.58, "site_moments_μB": {"Co": 2.12, "Rh": 0.05, "Ir": 0.3}, "spin_polarisation_at_fermi_level_percent": -24, "with_spin_orbit": {"sizes_of_spin_moments_μB": {"Co": 2.1, "Ir": 0.3}, "net_spin_moment_μB_per_formula_unit": 2.64}, "without_it_on_the_same_k_points": {"sizes_of_spin_moments_μB": {"Co": 2.12, "Ir": 0.31}, "net_spin_moment_μB_per_formula_unit": 2.68}, "list_of_orders": [{"order": "parallel spins", "energy_meV_per_magnetic_atom": 0}, {"order": "spins opposed in 1/4 of the Co–Co pairs at 3.80 Å, 1/4 at 4.59 Å and half at 7.45 Å", "energy_meV_per_magnetic_atom": 34}, {"order": "spins opposed in half of the Co–Co pairs at 3.80 Å, half at 4.59 Å and all at 7.45 Å", "energy_meV_per_magnetic_atom": 73}, {"order": "spins opposed in all of the Co–Co pairs at 3.80 Å, half at 4.59 Å and none at 7.45 Å", "energy_meV_per_magnetic_atom": 93}]}, "ground_state": {"method": "r²SCAN", "program": "dft", "energy_above_hull_meV_per_atom": 19}, "notes_on_the_results": {"notes": ["By their coarse meshes of k-points, the list's energies can be several meV off.", "The polarisation is averaged over about 0.1 eV, and is negative since it favours the minority spin.", "This is the lowest state found from eight collinear starts. The list's distances and energies, per Co, are from rougher runs with fewer k-points, on the structure relaxed from parallel spins. With the two compared states relaxed and with the full k-points, the best other state of short period (spins opposed in half of the pairs at 3.80 Å, half at 4.59 Å and all at 7.45 Å) lies 68 meV per Co higher. An order that turns over less often, as with two layers up and two down, or unevenly, as with one spin in four, lies closer to parallel spins, at +35 meV per Co with the full k-points, but isn't counted as the best other state. The list leaves out further states, from +106 up."]}}